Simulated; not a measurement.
{"material": "amorphous SiO₂/largely crystalline HfO₂ with an oxide layer of 75% Na and 25% Li", "family": "dipole layers between amorphous silica and largely crystalline hafnia", "design": {"dopant": "Li", "codopant": "Na", "share": 75}, "added_cations_1e14_per_cm2": {"Li": 1.81, "Na": 5.44}, "method": "Learned potentials made this structure. NEP89 quenched the two films, and PET-MAD relaxed them, and then, with every mass set to 25 u, melted the middle of the stack at 5000 K, held it at 3200 K for 4.5 ps, cooled it to 1400 K in 9 ps and then to 100 K, and relaxed it. r²SCAN at 500 eV (PAW, Γ point, dipole correction) then relaxed it for up to 12 steps, towards 0.12 eV/Å. Atoms tagged 0 stayed where the potentials put them, and those tagged 2 moved as one body. The undoped stacks' and crystalline oxides' values were calculated beforehand in the DFT code, with the same PAW files. A threshold shift is the vacuum step of a blank, which is the same stack with a layer of HfO₂, less this stack's.", "check_against_measurements": "This method missed its check: for six elements, differences between mean shifts were 0.32 V off, where 0.25 was allowed and predicting no change gives 0.44. That supports a large change's direction, and not its size. The other quantities are unchecked. No measured shift was compared for Li. No measured shift was compared for Na.", "limits": "There is no silicon channel, gate metal or fixed charge, and the layer was put at the interface by hand. The potentials have no explicit long-range electrostatics. PET-MAD's energies favour large dipoles more than r²SCAN's do, so it probably exaggerates differences between layers. The slab's free faces can set its gap. The melt's height is fixed by an assumed volume for each oxide, which the added thickness mostly repeats.", "note": "This is one small glass. Its step scatters from glass to glass by 0.6 to 1.2 V, depending on the layer, so only the mean of many is a prediction. A state's shares are as the DFT code divides it among the atoms, and another division would give other shares.", "zero_of_the_shifts": "The blank only adds HfO₂ to HfO₂, which should shift nothing, yet its vacuum step lies 0.26 ± 0.05 V from that of the stack with no layer, for an unknown cause. So the zero of these shifts is unsure by about that much, and those from the blank were mostly more negative than the measured ones.", "threshold_shift_of_all_cells_V": {"mean": -1.454, "standard_error": 0.088, "cells": 125, "mean_from_the_stack_with_no_layer": -1.189}, "r2SCAN": {"vacuum_step_hafnia_less_silica_eV": -1.168, "slab_gap_eV": 3.727, "highest_filled_state_shares": {"O": 0.93, "Si": 0.04, "Hf": 0.0, "Na": 0.02, "Li": 0.0}, "lowest_empty_state_shares": {"O": 0.5, "Si": 0.05, "Hf": 0.36, "Na": 0.07, "Li": 0.01}, "threshold_shift_V": -0.121, "largest_force_left_eV_per_angstrom": 0.074, "dopants": {"Li": {"effective_coordination_number": 3.14, "oxygen_bond_angstrom": 1.989, "share_of_its_oxygens_on_Si": 0.29, "share_of_its_oxygens_on_Hf": 0.86}, "Na": {"effective_coordination_number": 4.31, "oxygen_bond_angstrom": 2.418, "share_of_its_oxygens_on_Si": 0.59, "share_of_its_oxygens_on_Hf": 0.5}}, "Si_O_Si_bridges": 43, "oxygens_on_one_Si": 10, "O_O_bonds": 0}, "structure_from_the_learned_potentials": {"cell_angstrom": [10.5, 10.5, 28.0], "elements": "O O O Si O Si Si Si Si O O O Si O O Si O O Si O Si O O Si O Si O Si O Si O O O O O Si O O Si O Si O O O O O O Si O O O O O O O Si O Si Si Si Si O Si O O O O O Si O O O O Hf O Hf Hf O O O O O O O O O Hf Hf O O O Hf O Hf O O O O Hf O Hf O O O Hf O Hf Hf O O O O Hf Hf Hf O Hf Hf O Hf O O O Hf Hf Hf O O O Hf O Hf O O O O O O O O Hf O O O Na Na Li Li O Na Na Na O Na O O", "tags": "101001111001011111000011000010001111110101010010000100011110101101010100221221221222211121211122222122112111212212211112111122121221112121111222111111111111", "positions_angstrom": [[3.197, 5.559, 9.741], [8.64, 5.703, 7.634], [2.339, 9.869, 9.314], [5.654, 4.928, 6.824], [6.681, 10.021, 8.934], [6.344, 1.14, 9.248], [1.343, 2.422, 10.981], [4.23, 5.378, 10.965], [1.79, 4.88, 9.33], [6.353, 4.644, 8.271], [8.553, 8.902, 7.516], [0.342, 1.722, 12.022], [1.719, 0.686, 8.615], [7.066, 3.349, 12.378], [7.263, 7.792, 9.58], [2.097, 6.904, 12.267], [5.067, 1.258, 10.281], [3.376, 5.815, 12.271], [2.967, 1.622, 6.046], [2.766, 3.223, 5.735], [8.082, 9.222, 9.013], [2.188, 3.916, 8.104], [9.429, 3.891, 12.04], [0.155, 1.072, 13.471], [8.873, 7.211, 5.487], [7.969, 4.474, 8.481], [9.904, 9.843, 5.475], [2.728, 4.519, 6.688], [7.136, 10.474, 16.606], [0.227, 0.651, 6.016], [0.451, 7.987, 6.856], [4.494, 1.259, 5.552], [2.829, 2.084, 11.478], [9.21, 9.466, 10.064], [8.255, 4.556, 10.042], [2.968, 8.372, 9.492], [1.054, 1.684, 9.627], [8.698, 6.436, 12.586], [8.563, 2.838, 6.093], [1.576, 0.748, 14.157], [8.208, 5.837, 6.063], [7.523, 2.085, 10.139], [2.876, 1.287, 7.64], [4.946, 1.978, 12.811], [8.455, 3.114, 7.707], [5.592, 3.574, 5.959], [10.315, 5.047, 14.339], [9.53, 8.482, 6.302], [0.432, 0.506, 7.632], [6.58, 5.996, 6.016], [1.726, 0.815, 5.354], [2.236, 7.804, 10.868], [4.114, 5.325, 6.95], [0.811, 6.047, 8.643], [7.326, 1.817, 5.678], [9.856, 5.374, 12.758], [6.183, 8.565, 11.948], [4.404, 2.308, 11.317], [5.926, 7.857, 10.54], [1.43, 6.865, 7.391], [6.131, 2.807, 13.585], [1.761, 5.754, 6.24], [8.116, 3.358, 11.154], [1.208, 3.991, 10.549], [8.563, 4.352, 5.407], [4.716, 3.835, 10.956], [5.712, 1.647, 7.791], [4.56, 8.392, 9.769], [5.797, 2.002, 6.22], [0.695, 6.048, 12.044], [2.737, 7.598, 8.021], [9.898, 2.016, 5.712], [8.179, 3.062, 20.833], [9.653, 10.061, 22.217], [9.671, 10.208, 16.641], [9.654, 3.061, 22.218], [1.815, 8.311, 21.114], [4.257, 0.184, 15.265], [0.448, 4.809, 22.585], [2.928, 6.561, 20.83], [5.662, 4.1, 14.415], [5.649, 6.563, 20.636], [8.507, 1.312, 22.646], [3.256, 4.811, 22.644], [8.177, 6.564, 20.834], [1.887, 8.322, 18.992], [7.934, 3.079, 18.283], [2.569, 1.141, 15.808], [0.448, 8.312, 22.588], [9.549, 8.616, 18.69], [5.648, 10.062, 20.637], [8.167, 10.047, 18.398], [7.17, 1.284, 19.018], [2.64, 6.319, 18.031], [0.402, 3.06, 20.63], [5.696, 1.311, 22.593], [2.93, 3.062, 20.829], [8.508, 8.314, 22.646], [4.402, 3.06, 22.22], [4.402, 5.186, 18.339], [7.066, 1.313, 21.121], [3.255, 1.312, 22.643], [6.978, 8.393, 18.897], [5.576, 6.247, 10.86], [7.067, 4.812, 21.12], [9.906, 2.188, 14.416], [3.458, 9.786, 18.702], [0.538, 8.862, 17.496], [0.399, 10.06, 20.631], [3.883, 2.65, 16.049], [0.4, 6.562, 20.631], [8.509, 4.814, 22.645], [5.939, 6.626, 18.426], [7.064, 8.313, 21.123], [1.818, 4.81, 21.114], [3.149, 5.736, 16.156], [4.834, 4.586, 16.26], [8.569, 0.781, 15.327], [6.748, 1.599, 14.512], [4.399, 10.061, 22.221], [6.111, 6.127, 16.535], [1.713, 4.747, 18.922], [1.001, 7.082, 16.845], [10.07, 3.688, 15.788], [1.816, 1.312, 21.114], [9.653, 6.562, 22.217], [2.247, 9.989, 17.0], [5.697, 4.811, 22.59], [8.415, 2.597, 16.301], [4.4, 6.56, 22.22], [5.652, 3.061, 20.636], [5.538, 1.295, 16.426], [7.228, 4.948, 18.992], [1.979, 1.294, 19.001], [3.255, 8.311, 22.642], [4.23, 7.926, 18.167], [0.448, 1.312, 22.585], [6.045, 3.12, 17.31], [4.6, 0.657, 18.011], [9.716, 4.239, 17.713], [0.725, 2.802, 18.558], [2.927, 10.062, 20.83], [8.176, 10.062, 20.833], [5.696, 8.311, 22.595], [6.566, 6.231, 13.081], [3.498, 8.337, 15.337], [1.517, 6.41, 15.051], [4.699, 3.302, 19.027], [9.565, 1.742, 18.586], [9.495, 6.27, 18.861], [4.961, 10.142, 12.952], [8.542, 8.862, 12.173], [2.125, 7.617, 13.68], [9.494, 6.941, 10.181], [9.488, 10.44, 13.655], [1.139, 2.664, 16.493]]}, "structure_after_r2SCAN": {"cell_angstrom": [10.5, 10.5, 28.0], "elements": "O O O Si O Si Si Si Si O O O Si O O Si O O Si O Si O O Si O Si O Si O Si O O O O O Si O O Si O Si O O O O O O Si O O O O O O O Si O Si Si Si Si O Si O O O O O Si O O O O Hf O Hf Hf O O O O O O O O O Hf Hf O O O Hf O Hf O O O O Hf O Hf O O O Hf O Hf Hf O O O O Hf Hf Hf O Hf Hf O Hf O O O Hf Hf Hf O O O Hf O Hf O O O O O O O O Hf O O O Na Na Li Li O Na Na Na O Na O O", "tags": "101001111001011111000011000010001111110101010010000100011110101101010100221221221222211121211122222122112111212212211112111122121221112121111222111111111111", "positions_angstrom": [[3.196, 5.568, 9.718], [8.64, 5.703, 7.634], [2.334, 9.874, 9.324], [5.654, 4.928, 6.824], [6.681, 10.021, 8.934], [6.351, 1.135, 9.236], [1.322, 2.422, 10.939], [4.214, 5.373, 10.948], [1.79, 4.882, 9.323], [6.353, 4.644, 8.271], [8.553, 8.902, 7.516], [0.319, 1.681, 11.944], [1.719, 0.686, 8.615], [7.072, 3.273, 12.328], [7.254, 7.794, 9.582], [2.068, 6.895, 12.232], [5.079, 1.256, 10.267], [3.339, 5.798, 12.245], [2.967, 1.622, 6.046], [2.766, 3.223, 5.735], [8.082, 9.222, 9.013], [2.188, 3.916, 8.104], [9.441, 3.85, 11.989], [0.122, 0.999, 13.372], [8.873, 7.211, 5.487], [7.969, 4.474, 8.481], [9.904, 9.843, 5.475], [2.728, 4.519, 6.688], [7.076, 10.397, 16.473], [0.227, 0.651, 6.016], [0.451, 7.987, 6.856], [4.494, 1.259, 5.552], [2.808, 2.054, 11.411], [9.213, 9.455, 10.062], [8.246, 4.544, 10.035], [2.967, 8.375, 9.484], [1.036, 1.726, 9.567], [8.653, 6.382, 12.518], [8.563, 2.838, 6.093], [1.54, 0.681, 14.061], [8.208, 5.837, 6.063], [7.55, 2.053, 10.094], [2.876, 1.287, 7.64], [4.883, 1.986, 12.778], [8.455, 3.114, 7.707], [5.592, 3.574, 5.959], [10.284, 5.009, 14.263], [9.53, 8.482, 6.302], [0.432, 0.506, 7.632], [6.58, 5.996, 6.016], [1.726, 0.815, 5.354], [2.226, 7.797, 10.844], [4.114, 5.325, 6.95], [0.811, 6.047, 8.643], [7.326, 1.817, 5.678], [9.831, 5.344, 12.692], [6.164, 8.545, 11.953], [4.377, 2.304, 11.274], [5.915, 7.845, 10.539], [1.43, 6.865, 7.391], [6.103, 2.78, 13.519], [1.761, 5.754, 6.24], [8.124, 3.318, 11.115], [1.215, 3.999, 10.546], [8.563, 4.352, 5.407], [4.696, 3.832, 10.928], [5.712, 1.647, 7.791], [4.558, 8.394, 9.764], [5.797, 2.002, 6.22], [0.664, 6.05, 11.992], [2.737, 7.598, 8.021], [9.898, 2.016, 5.712], [8.091, 3.0, 20.674], [9.565, 10.0, 22.058], [9.608, 10.148, 16.513], [9.567, 3.0, 22.058], [1.728, 8.249, 20.955], [4.226, 0.128, 15.164], [0.361, 4.748, 22.426], [2.841, 6.499, 20.671], [5.672, 4.097, 14.321], [5.562, 6.501, 20.477], [8.42, 1.251, 22.487], [3.168, 4.75, 22.485], [8.089, 6.503, 20.675], [1.802, 8.264, 18.841], [7.86, 3.026, 18.15], [2.534, 1.086, 15.701], [0.36, 8.25, 22.429], [9.481, 8.543, 18.549], [5.561, 10.0, 20.477], [8.131, 10.01, 18.254], [7.069, 1.223, 18.849], [2.562, 6.259, 17.906], [0.314, 2.999, 20.47], [5.609, 1.249, 22.434], [2.843, 3.0, 20.67], [8.42, 8.252, 22.487], [4.315, 2.998, 22.061], [4.333, 5.132, 18.197], [6.978, 1.251, 20.962], [3.167, 1.25, 22.484], [6.914, 8.336, 18.743], [5.559, 6.241, 10.856], [6.98, 4.751, 20.961], [9.866, 2.113, 14.311], [3.353, 9.742, 18.555], [0.457, 8.779, 17.344], [0.312, 9.998, 20.472], [3.842, 2.61, 15.892], [0.312, 6.5, 20.472], [8.421, 4.752, 22.486], [5.862, 6.598, 18.264], [6.976, 8.251, 20.964], [1.73, 4.748, 20.955], [3.068, 5.682, 16.028], [4.754, 4.539, 16.136], [8.507, 0.708, 15.196], [6.696, 1.548, 14.419], [4.312, 9.999, 22.062], [6.019, 6.109, 16.374], [1.644, 4.673, 18.772], [0.904, 6.991, 16.728], [10.006, 3.617, 15.67], [1.729, 1.25, 20.954], [9.565, 6.5, 22.058], [2.175, 9.908, 16.845], [5.609, 4.749, 22.431], [8.361, 2.515, 16.18], [4.312, 6.498, 22.061], [5.564, 2.999, 20.476], [5.497, 1.236, 16.337], [7.156, 4.898, 18.835], [1.897, 1.212, 18.844], [3.167, 8.25, 22.483], [4.145, 7.872, 18.014], [0.36, 1.251, 22.426], [5.982, 3.084, 17.176], [4.467, 0.643, 17.88], [9.648, 4.149, 17.594], [0.642, 2.725, 18.415], [2.84, 10.0, 20.671], [8.089, 10.001, 20.674], [5.608, 8.25, 22.436], [6.533, 6.22, 13.117], [3.512, 8.276, 15.267], [1.456, 6.352, 14.96], [4.633, 3.268, 18.865], [9.487, 1.647, 18.463], [9.406, 6.212, 18.679], [4.978, 10.155, 12.953], [8.521, 8.775, 12.14], [2.089, 7.609, 13.641], [9.483, 6.922, 10.145], [9.454, 10.371, 13.537], [1.083, 2.598, 16.364]]}, "run_times": ["melt and quench of 2 cells with the learned potential PET-MAD, 64 runs (156 atoms): 2,071 to 7,393 s each on 4 vCPUs (AMD EPYC, Intel Xeon).", "r²SCAN relaxation, 126 runs (156 atoms): 105 to 1,042 s each on 16 vCPUs (AMD EPYC, Intel Xeon).", "HSE06 single point, 4 runs (156 atoms): 309 to 415 s each on 16 vCPUs (AMD EPYC)."]}